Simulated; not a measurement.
{"formula": "LaPdGe2", "space_group": "Immm", "property": "relaxed structure and formation energy", "method": {"name": "r²SCAN", "program": "dft", "known_error": "On alloys and other crystals with few anions or none in our tests, it missed measured formation enthalpies by 0.05 eV per atom and volumes by 1.5% on average. Its competing phases and elements may have used any of our builds. Put on one zero, their energies agreed within 0.13 meV per atom in nine of ten, but about one magnetic run in fifty ended in another state."}, "notes": ["A learned potential took the relaxation's first steps, and DFT finished it. No distortion of lower symmetry was looked for, except any that an order of spins or orbitals brings, so the crystal may be unstable against one.", "The hull is built from a list of measured and predicted phases of these elements, in the same method. Most of those were relaxed by a learned potential and then loosely by DFT, which in a few left the potential's cell as it was.", "In our tests the cohesive energies of 22 transition metals missed by 0.4 eV per atom on average, and a compound carries its elements' errors in proportion.", "The states at the Fermi level are averaged over about 0.1 eV.", "A label such as La1 counts that element's sites, in the structure's order.", "The formation energy is relative to double hcp La, fcc Pd (ferromagnetic in r²SCAN, unlike the real metal; the moments lower that metal by about 10 meV per Pd atom) and diamond Ge."], "structure": {"cell": {"a": 4.491, "b": 8.91, "c": 16.765}, "sites": [["La", "4g", 0, 0.2441, 0], ["La", "4i", 0, 0, 0.2043], ["Pd", "8l", 0, 0.2464, 0.3508], ["Ge", "4i", 0, 0, 0.4257], ["Ge", "4j", 0.5, 0, 0.0736], ["Ge", "8l", 0, 0.351, 0.1944]], "relaxed_in": "r²SCAN", "before_relaxation": {"source": "a guess, made by putting other elements into another crystal's structure, and relaxing or resizing it with learned potentials", "space_group": "Immm", "cell": {"a": 4.48, "b": 8.911, "c": 16.743}, "sites": [["La", "4g", 0, 0.244, 0], ["La", "4i", 0, 0, 0.2034], ["Pd", "8l", 0, 0.2461, 0.3514], ["Ge", "4i", 0, 0, 0.4257], ["Ge", "4j", 0.5, 0, 0.0732], ["Ge", "8l", 0, 0.3518, 0.1948]]}}, "values": {"formation_energy_eV_per_atom": -0.855, "energy_above_hull_meV_per_atom": 30, "cohesive_energy_eV_per_atom": 4.8, "band_gap_eV": 0.0, "states_at_fermi_level_per_eV_per_atom": 0.36, "unenhanced_sommerfeld_coefficient_mJ_per_K2_per_mol_of_atoms": 0.85, "density_g_per_cm3": 7.73, "volume_Å3_per_atom": 20.96, "magnetic_order": "none", "dimensions_of_bonding": 3, "is_polar": false, "nearest_neighbours_Å": {"Ge–Ge": 2.47, "Pd–Ge": 2.52, "La–Ge": 3.11}, "neighbours": {"La1": "10 Ge (4 at 3.36, 2 at 3.40 and 4 at 3.43 Å) and 4 Pd at 3.36 Å", "La2": "8 Ge (4 at 3.11, 2 at 3.13 and 2 at 3.14 Å) and 6 Pd (2 at 3.29 and 4 at 3.32 Å) [1 more Ge at 3.71 Å]", "Pd": "5 Ge at 2.52 to 2.78 Å and 5 La (1 at 3.29, 2 at 3.32 and 2 at 3.36 Å)", "Ge1": "1 Ge at 2.49 Å, 2 Pd at 2.53 Å and 4 La at 3.43 Å [4 more Ge at 3.30 Å]", "Ge2": "1 Ge at 2.47 Å, 2 Pd at 2.59 Å and 6 La (2 at 3.14 and 4 at 3.36 Å)", "Ge3": "3 Pd (2 at 2.52 and 1 at 2.78 Å), 1 Ge at 2.66 Å and 4 La (2 at 3.11, 1 at 3.13 and 1 at 3.40 Å) [2 more Ge at 3.30 Å]"}, "lowest_mixture_of_other_formulas": [{"formula": "La2Pd3Ge5", "space_group": "Ibam", "share_of_atoms": 0.625, "formation_energy_eV_per_atom": -0.821, "structure_is_by_analogy": true}, {"formula": "La2PdGe3", "space_group": "Fmmm", "share_of_atoms": 0.375, "formation_energy_eV_per_atom": -0.979, "structure_is_from": "Alexandria"}], "energy_above_that_mixture_meV_per_atom": 25}, "notes_on_the_results": {"notes": ["The crystal lies 30 meV per atom above another structure of this formula, one built by analogy with a form of NdPdGe₂, in space group Cmcm. That structure has a formation energy of −0.885 eV per atom and 21.2 Å³ per atom, and is listed with 8 atoms in its primitive cell. On its own mesh of k-points, that structure's gap is zero in r²SCAN.", "The relaxed crystal is itself among the listed phases, one built by analogy with a form of SmPdGe₂.", "No lower state came from starting with parallel or opposed spins."]}, "run_times": {"relaxation_and_ground_state": ["The learned potential PET-MAD, first guess at the structure, which DFT may not use (16 atoms): 14 s on 4 vCPUs (Intel Xeon).", "r²SCAN single point, 3 runs (16 atoms): from 25 s (128 k-points, light settings) to 52 s (45 k-points, spin-polarised) on 4 vCPUs (Intel Xeon), summing to 1.8 min.", "r²SCAN single point, 9 runs: from 16 s (16 atoms, 120 k-points, spin-polarised, light settings) to 58 s (32 atoms, 64 k-points, spin-polarised, light settings) on 16 vCPUs (Intel Xeon), summing to 4.2 min.", "r²SCAN relaxation, 2 runs (16 atoms): 27 s (135 k-points, 5 steps) and 39 s (288 k-points, 4 steps) on 16 vCPUs (Intel Xeon).", "r²SCAN single point with band energies (16 atoms, 135 k-points, bands at 136 k-points): 26 s on 16 vCPUs (Intel Xeon).", "Together these used 1.7 vCPU-hours."]}}